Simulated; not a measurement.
{"formula": "CsGeCl3", "space_group": "R3m", "property": "phonon spectrum", "method": {"name": "harmonic phonons by finite displacements in r²SCAN+rVV10", "program": "The DFT code for the forces and phonopy 4.13 for the interpolation, with our own scripts for the force constants and sums", "known_error": "In our tests of r²SCAN on insulators without moments, the highest optical frequency at Γ, without any longitudinal shift, was typically 1.3% from the measured one (91 crystals) and the entropy at 298 K 1.2% (62), with nine in ten within about 6 and 4%, but one soft polar mode was 30% too low."}, "notes": ["The force constants are from frozen waves at 8 distinct wavevectors, on a superlattice that is at least 18 Å across.", "The LO–TO splitting is from Born charges and ε∞ found by perturbation theory with r²SCAN.", "The optical frequencies at Γ are without the shift of the longitudinal modes.", "The sums over the modes are given whether or not the crystal survives to each temperature, and leave out anharmonicity and thermal expansion.", "An instability between the calculated wavevectors could be missed, as could a weak one to a uniform strain.", "The Debye temperature is that of a Debye spectrum with the same mean frequency, and can lie far from the usual one, which rests on the sound waves.", "The dispersion's lines are in the reciprocal axes of the conventional cell, and run from Γ up to the wave that doubles the primitive cell. A point with * is interpolated, which is least sure for the lowest branches, and can make a real mode imaginary. At ζ = 0 the longitudinal modes have their shift for that direction.", "Wavevectors q are in the reciprocal axes of the conventional cell.", "The remaining notes are on the crystal's structure and ground state.", "The gap of a halide in r²SCAN+rVV10 is typically 25 to 35% too narrow, by our tests."], "values": {"has_imaginary_modes": false, "highest_frequency_cm-1": 304, "optical_frequencies_at_gamma_cm-1": [48, 49, 49, 72, 83, 83, 115, 115, 138, 187, 187, 228], "highest_longitudinal_frequency_at_gamma_cm-1": 293, "frequencies_at_zone_boundary_cm-1": {"q = (0, 0, 3/2)": [27, 27, 30, 41, 42, 42, 104, 115, 115, 142, 142, 163, 262, 262, 302], "q = (0, 1/2, 1)": [28, 37, 41, 42, 47, 63, 69, 103, 107, 129, 142, 161, 198, 262, 297], "q = (1/2, 0, 1/2)": [32, 32, 42, 43, 54, 66, 67, 84, 98, 121, 124, 160, 188, 209, 293]}, "dispersion_cm-1": {"(ζ, 0, 0)": {"ζ = 0": [0, 0, 0, 48, 49, 56, 72, 83, 83, 115, 116, 138, 187, 228, 276], "ζ = 3/8*": [27, 29, 42, 52, 54, 64, 66, 84, 89, 121, 126, 148, 204, 237, 287], "ζ = 3/4": [36, 38, 43, 47, 48, 54, 84, 96, 108, 131, 135, 159, 234, 253, 298], "ζ = 9/8*": [34, 38, 42, 43, 48, 50, 87, 105, 106, 133, 138, 159, 240, 255, 302], "ζ = 3/2": [28, 37, 41, 42, 47, 63, 69, 103, 107, 129, 142, 161, 198, 262, 297]}, "(ζ, ζ, 0)": {"ζ = 0": [0, 0, 0, 48, 49, 56, 72, 83, 83, 115, 116, 138, 187, 228, 276], "ζ = 1/6*": [18, 26, 37, 47, 58, 60, 69, 84, 84, 119, 123, 144, 194, 237, 283], "ζ = 1/4": [28, 31, 43, 46, 56, 66, 67, 88, 90, 122, 129, 150, 196, 248, 289], "ζ = 1/3*": [33, 35, 43, 46, 49, 65, 70, 95, 98, 125, 136, 155, 197, 257, 294], "ζ = 1/2": [28, 37, 41, 42, 47, 63, 69, 103, 107, 129, 142, 161, 198, 262, 297]}, "(0, 0, ζ)": {"ζ = 0": [0, 0, 0, 49, 49, 59, 72, 83, 83, 115, 115, 140, 187, 187, 293], "ζ = 3/8*": [24, 24, 33, 54, 54, 63, 68, 83, 83, 119, 119, 146, 204, 204, 292], "ζ = 3/4*": [34, 34, 42, 54, 54, 57, 81, 94, 94, 129, 129, 155, 234, 234, 298], "ζ = 9/8*": [35, 35, 40, 41, 43, 43, 98, 109, 109, 138, 138, 160, 255, 255, 304], "ζ = 3/2": [27, 27, 30, 41, 42, 42, 104, 115, 115, 142, 142, 163, 262, 262, 302]}}, "density_of_states": {"bin_width_cm-1": 20, "percent_of_modes": [1, 14, 22, 10, 9, 6, 12, 7, 1, 2, 3, 3, 4, 1, 6, 1]}, "mean_frequency_cm-1": 113, "mean_frequency_by_element_cm-1": {"Cs": 41, "Ge": 143, "Cl": 127}, "debye_temperature_of_the_mean_frequency_K": 217, "widest_gap_cm-1": 24, "branch_groups": [{"branches": 12, "range_cm-1": [0, 163], "kinetic_energy_percent": {"Cl": 58, "Cs": 25, "Ge": 17}}, {"branches": 2, "range_cm-1": [187, 262], "kinetic_energy_percent": {"Cl": 67, "Ge": 33}}, {"branches": 1, "range_cm-1": [276, 304], "kinetic_energy_percent": {"Cl": 74, "Ge": 25}}], "zero_point_energy_meV_per_atom": 21.0, "vibrational_free_energy_meV_per_atom": {"50 K": 19, "100 K": 10, "200 K": -21, "298 K": -64, "600 K": -240, "1000 K": -533}, "vibrational_entropy_J_per_K_mol_atoms": {"50 K": 10.8, "100 K": 22.3, "200 K": 37.2, "298 K": 46.7, "600 K": 63.8, "1000 K": 76.5}, "isochoric_heat_capacity_J_per_K_mol_atoms": {"50 K": 13.5, "100 K": 19.5, "200 K": 23.1, "298 K": 24.1, "600 K": 24.7, "1000 K": 24.9}, "isochoric_specific_heat_at_298_K_J_per_g_K": 0.386, "mean_on_site_force_constant_N_per_m": {"Cs": 15, "Ge": 114, "Cl": 47}, "rms_displacement_along_one_axis_at_298_K_Å": {"Cs": 0.2, "Ge": 0.137, "Cl": 0.208}, "rms_displacement_along_one_axis_at_0_K_Å": {"Cs": 0.058, "Ge": 0.049, "Cl": 0.075}, "rms_displacement_by_axis_at_298_K_Å": {"Cs": {"c": 0.204, "perpendicular to c": 0.198}, "Ge": {"c": 0.135, "perpendicular to c": 0.137}, "Cl": {"c": 0.209, "perpendicular to c": 0.208}}}, "measured": ["The measured highest Raman-active phonon that isn't an LO mode is 237 cm⁻¹, by Raman scattering, on a polycrystalline film (quoted by Huang and Lambrecht, Physical Review B, 2016).", "A measured frequency includes anharmonicity, which a harmonic one leaves out, and a mode that the measurement doesn't see can lie higher.", "Measured: highest zone-centre phonon 237 cm⁻¹ (powder, unpolarised Raman)."], "structure": {"cell": {"a": 7.573, "c": 9.294}, "sites": [["Cs", "3a", 0, 0, 0], ["Ge", "3a", 0, 0, 0.4859], ["Cl", "9b", 0.1534, 0.8466, 0.3485]], "relaxed_in": "r²SCAN+rVV10", "starting_structure": "a calculated one from the Materials Project"}, "ground_state": {"method": "r²SCAN+rVV10", "program": "dft", "energy_above_hull_meV_per_atom": 0, "magnetic_order": "none"}, "notes_on_the_results": {"notes": ["The zone's boundary is listed only where a wave doubles the cell. The softest mode there has 99% of its kinetic energy on Cl. Cl moves furthest."]}, "run_times": {"this_property": ["r²SCAN+rVV10 single point, 31 runs: from 12 s (5 atoms, 128 k-points) to 38 s (10 atoms, 64 k-points) on 4 vCPUs (AMD EPYC), summing to 13 min.", "r²SCAN+rVV10 single point, 34 runs (20 atoms, 32 k-points): 12 to 34 s each on 16 vCPUs (AMD EPYC), summing to 10 min.", "r²SCAN DFPT permittivity and Born charges with their ground state (5 atoms, 108 k-points, 500-point k-mesh for the density and further k-points of its own for the field's response): 58 s on 4 vCPUs (AMD EPYC).", "phonopy, phonon spectrum and thermal properties from given force constants (5 atoms): 3 s on 4 vCPUs (AMD EPYC).", "phonopy, phonon density of states from given force constants (5 atoms): 2 s on 4 vCPUs (AMD EPYC).", "phonopy, phonon dispersion from given force constants (5 atoms): 2 s on 4 vCPUs (AMD EPYC).", "Together these used 3.8 vCPU-hours."]}}